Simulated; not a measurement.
{"formula": "Ca3WO6", "space_group": "R-3", "property": "large polarons", "method": {"name": "r²SCAN, by Fröhlich's model and Feynman's solution of it, from the band masses, the Born charges and the vibrations at Γ", "program": "dft", "known_error": "In our tests on six simple semiconductors and halides, the electrons' coupling lay within 20% of the value that follows from measurements in five (listed by Devreese, arXiv:cond-mat/0004497) and was half of it in CuCl (whose measured phonon we took from memory), and holes, edges of d or f bands and compounds of Pb, Bi or Po weren't tested."}, "notes": ["Spin–orbit coupling is left out. Where an edge is made of the levels of W, other than s levels, it can change that carrier's mass severalfold, and the other values change with the mass.", "Masses are in electron masses, at the polar phonons' energy from each band edge, and α is the Fröhlich coupling. The model leaves out short-range forces, which can trap a carrier whatever its α.", "Here k is in the reciprocal vectors of the cell that is given.", "The remaining notes are on the crystal's structure and ground state.", "In a wide-gap oxide of Ti, V, Nb, Ta, Mo or W, the gap in r²SCAN is typically 0 to 15% below the measured edge of absorption, by our tests."], "caution": "Some of these results are doubtful; see the notes after them.", "structure": {"cell": {"a": 9.358, "c": 10.968}, "sites": [["Ca", "18f", 0.0415, 0.2697, 0.2057], ["W", "3a", 0, 0, 0], ["W", "3b", 0, 0, 0.5], ["O", "18f", 0.0261, 0.1773, 0.896], ["O", "18f", 0.0275, 0.1852, 0.4039]], "relaxed_in": "r²SCAN", "starting_structure": "a calculated one from the Alexandria database"}, "values": {"electron_frohlich_coupling": 3.69, "electron_polaron_binding_meV": 299, "electron_polaron_mass_m_e": 5.7, "hole_frohlich_coupling": null, "hole_polaron_binding_meV": null, "hole_polaron_mass_m_e": null, "mean_longitudinal_polar_phonon_meV": 77}, "ground_state": {"method": "r²SCAN", "program": "dft", "energy_above_hull_meV_per_atom": 0, "magnetic_order": "none"}, "notes_on_the_results": {"notes": ["ε∞ is 3.72 and ε₀ is 13.6, and 1/ε∞ − 1/ε₀, as a mean over directions, is 0.195. The longitudinal polar modes that screen most lie between 55 and 91 meV.", "Electrons, at the zone-boundary point k = (0.5, 0.5, 0): the conductivity mass is 2.3, and α uses ⟨√m⟩² = 2.0. Summed over the polar modes, α is 3.69, and with a mean phonon of 77 meV the length √(ħ/2mω) is 5.0 Å. The polaron is bound by 299 meV, and its mass is 5.7. So heavy a carrier, with so short a length, may really be a small polaron, which this model doesn't describe.", "Holes, at the zone-boundary point k = (0.5, 0.5, 0): the conductivity mass is 5.7, and α uses ⟨√m⟩² = 6.8. Summed over the polar modes, α is 6.86, and with a mean phonon of 77 meV the length √(ħ/2mω) is 2.7 Å. The polaron is bound by 609 meV, and its mass is 180. With the band's anisotropy, the coupling adds to the polaron's mass, to first order, as α = 9.81 would in a round band. By direction and band, the masses run from about 1.5 to 55 or more, so one mass stands for them only roughly. The polaron's binding and mass are unsure, since so strongly coupled a carrier may well trap itself and hop, which a large polaron's model doesn't describe. The conductivity mass and the polaron's mass are unsure, since they depend on how the band is interpolated and averaged between the calculated directions. None of these numbers for the holes counts as a value, since in r²SCAN another valley at a point near k = (0, 0.93, 0.5), or a flat stretch of the band, lies within 0.05 eV of their edge, and the model leaves that out.", "Each band within 0.12 eV of an edge is calculated out to 0.4 Å⁻¹ from it, and interpolated smoothly between the calculated directions. The conductivity mass is from the carriers' mean squared speed in those bands, by Boltzmann's weights. Their kT is set to two fifths of the phonons' energy, so that a parabolic band's current would be carried at that energy.", "For the coupling and the range of masses, a band is taken as a parabola in each direction, which understates α and the polaron's mass where it flattens further out. Where it doesn't reach the phonons' energy, the parabola is fitted where it comes nearest to that, and is rough. In the coupling, a split-off band counts by its Boltzmann factor at 300 K, or is left out if it's over 0.04 eV away and flat in some direction. A polaron's mass is the conductivity mass times the factor that Feynman's whole solution gives for the ellipsoid that best fits its band."]}, "run_times": {"this_property": ["r²SCAN DFPT Γ-point phonons, permittivity and Born charges with their ground state (20 atoms, 54 k-points, further k-points of its own for the field's response): 42 s on 16 vCPUs (AMD EPYC).", "r²SCAN single point with band energies (20 atoms, 54 k-points, bands at 189 k-points): 13 s on 16 vCPUs (AMD EPYC).", "r²SCAN single point with band energies, 3 runs (20 atoms, 54 k-points): from 16 s (bands at 18 k-points) to 25 s (bands at 19 k-points) on 4 vCPUs, summing to 59 s.", "Together these used 19 vCPU-minutes."]}}